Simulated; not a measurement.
{"material": "amorphous La₀.₉Ti₀.₁O₁.₅₅ on 4H-SiC", "family": "amorphous insulators on GaN and silicon carbide", "design": {"channel": "4H-SiC", "host": "La", "guest": "Ti", "share": 0.1, "nitrogen": 0}, "what": "band alignment of amorphous La₀.₉Ti₀.₁O₁.₅₅ on 4H-SiC(0001)", "method": "The line-up is the mean of 10 stacks in r²SCAN, and the insulator's edges are the median of 6 vibrating cells in dielectric-dependent PBE0. All were quenched with the learned potential PET-MAD. The channel's edges are HSE06's, with spin–orbit coupling. The code is our DFT code, but for the channel's lattice and spin–orbit shift and the permittivity, which are VASP's. The interfaces are abrupt, with no interlayer. A stack has a gap if r²SCAN gives it over 0.3 eV at its one k-point. The others are averaged in, and the barriers are unsound if they are the majority. The optical permittivity is from r²SCAN in VASP.", "check_against_measurements": {"summary": "Barriers for holes were compared with 18 photoemission values from three groups, mostly of simple oxides on GaN. A change of insulator within one group's values was 0.63 eV off, against 1.03 eV for predicting no change, but among the metal oxides alone it was hardly better than predicting no change. Barriers for electrons failed the same check (1.6 eV off, no better than no change), and oxynitrides, the interface's own dipole and the other properties are unchecked.", "properties": {"barrier for holes": {"bar": "missed, with an error in a change of 0.63 eV, where 0.5 was allowed and predicting no change gives 1.03", "least_change_taken_as_resolved": "0.65 eV"}}, "failed": {"barrier for electrons": "an error in a change of 1.63 eV, against a bar of 0.50 and 1.60 for predicting no change"}}, "known_limit": "Against 12 measured cases on GaN and SiC, ten of this method's conduction edges were within about 0.8 eV, as often high as low. MgO's was about 3 eV too low, and that of an oxide of Al and Ti 1.5 eV too high. So a change in the barrier for electrons between insulators was no better than predicting none.", "caveats": ["By our own rule, a cell is partly crystallised if its cations' strongest Bragg peak is over half a perfect crystal's. Glassy ones have 0.15 to 0.4 of it, and some lie between.", "The hybrid's gaps of these glasses can miss those of real films by about 2 eV either way. Silica's is 9.9 eV against a measured 8.9 (Afanas'ev and Stesmans, 2000), and MgO's barriers on GaN are 2.3 eV for holes and 0.1 for electrons, against a measured 1.2 and 2.8 (Supardan and colleagues, 2019)."], "percent_of_stacks_with_a_gap": 100.0, "channel_gap_ev": 3.137, "values": {"electron_barrier_ev": 0.043, "hole_barrier_ev": 1.935, "insulator_gap_ev": 5.115, "density_g_cm3": 6.003, "optical_permittivity": 4.311}, "standard_errors_of_sampling": {"electron_barrier_ev": 0.203, "hole_barrier_ev": 0.193, "insulator_gap_ev": 0.123, "density_g_cm3": 0.082, "optical_permittivity": 0.052}, "partly_crystallised_but_counted_with_the_rest": {"stacks": "4 of 10", "cells_of_the_glass": "3 of 6"}, "definitions": "The barrier for holes is the channel's valence edge less the insulator's, and that for electrons is the insulator's conduction edge less the channel's. By our own rule, the glass's valence edge passes over one filled level for every 20 anions, which in oxides usually puts it 0.2 to 0.7 eV under the highest, and with nitrogen can put it further. Its conduction edge passes over up to as many empty levels that are spread over fewer than ten atoms.", "run_times": ["r²SCAN and HSE06 on the channel's crystal in our DFT code (8 atoms): 8 s on 16 vCPUs (Intel Xeon).", "melt, quench and vibrations of the glass with PET-MAD, 6 runs (92 atoms): 1,781 to 1,910 s each on 4 vCPUs (AMD EPYC).", "r²SCAN relaxation of the glass in our DFT code, 6 runs (92 atoms): 167 to 620 s each on 16 vCPUs (AMD EPYC).", "levels of the glass in our DFT code, once with HSE06 and twice with dielectric-dependent PBE0, 6 runs (92 atoms): 241 to 458 s each on 16 vCPUs (AMD EPYC, Intel Xeon).", "melt and quench of the insulator on the channel with PET-MAD, 10 runs (264 atoms): 790 to 2,253 s each on 16 vCPUs (AMD EPYC, Intel Xeon).", "r²SCAN relaxation of the stack in our DFT code, 10 runs (360 atoms): 262 to 537 s each on 16 vCPUs (Intel Xeon)."]}